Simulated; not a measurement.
{"formula": "LiUVO6", "space_group": "P-1", "property": "electric field gradients and quadrupole couplings", "method": {"name": "r²SCAN", "program": "dft", "known_error": "In our tests on 74 crystals, 83 quadrupole couplings of various elements lay typically 10% from the measured ones, and within 25% four times in five, though small ones can be far off."}, "notes": ["The gradients are for atoms at rest. Vzz is the tensor's principal value of largest size. A coupling is the size of eQVzz/h, for the isotope's tabulated quadrupole moment Q (Stone, IAEA, INDC(NDS)-0833, 2021). A site's number counts its element's sites in the structure's order. The gradients are calculated with harder PAW data than usual, which can change the gradients at elements other than U by about a tenth.", "Spin–orbit coupling is left out, which can move the gradients at and beside U. In our tests it moved some heavy elements' by next to nothing, and Bi's in Bi₂Se₃ by over half.", "The remaining notes are on the crystal's structure and ground state.", "Where empty 5f levels set the gap, that in r²SCAN can be far narrower than a hybrid functional's, and we haven't tested it against measurement.", "With spin–orbit coupling a gap in r²SCAN is usually too narrow, so it needn't be nearer the real one than the gap without."], "caution": "Some of these results are doubtful; see the notes after them.", "values": {"sites": {"Li": {"Vzz_1e21_V_per_m2": 0.111, "asymmetry": 0.21, "isotope": "7Li", "quadrupole_coupling_size_MHz": 0.108, "highest_NQR_line_MHz": 0.054}, "U1": {"Vzz_1e21_V_per_m2": 83.4, "asymmetry": 0.2, "Vzz_axis": "towards a neighbouring O"}, "U2": {"Vzz_1e21_V_per_m2": 81.3, "asymmetry": 0.56, "Vzz_axis": "towards a neighbouring O"}, "V": {"Vzz_1e21_V_per_m2": 2.14, "asymmetry": 0.32, "isotope": "51V", "quadrupole_coupling_size_MHz": 2.7, "highest_NQR_line_MHz": 0.572}, "O1": {"Vzz_1e21_V_per_m2": 1.37, "asymmetry": 0.38, "isotope": "17O", "quadrupole_coupling_size_MHz": 0.85, "highest_NQR_line_MHz": 0.248}, "O2": {"Vzz_1e21_V_per_m2": 2.21, "asymmetry": 0.37, "isotope": "17O", "quadrupole_coupling_size_MHz": 1.37, "highest_NQR_line_MHz": 0.399}, "O3": {"Vzz_1e21_V_per_m2": 1.64, "asymmetry": 0.35, "isotope": "17O", "quadrupole_coupling_size_MHz": 1.01, "highest_NQR_line_MHz": 0.298}, "O4": {"Vzz_1e21_V_per_m2": -2.72, "asymmetry": 0.88, "isotope": "17O", "quadrupole_coupling_size_MHz": 1.68, "highest_NQR_line_MHz": 0.454}, "O5": {"Vzz_1e21_V_per_m2": 3.02, "asymmetry": 0.49, "isotope": "17O", "quadrupole_coupling_size_MHz": 1.87, "highest_NQR_line_MHz": 0.537}, "O6": {"Vzz_1e21_V_per_m2": 2.88, "asymmetry": 0.65, "isotope": "17O", "quadrupole_coupling_size_MHz": 1.79, "highest_NQR_line_MHz": 0.5}}}, "structure": {"cell": {"a": 5.57, "b": 5.497, "c": 9.633, "alpha": 86.75, "beta": 79.38, "gamma": 84.64}, "sites": [["Li", "2i", 0.093, 0.5057, 0.2419], ["U", "1a", 0, 0, 0], ["U", "1h", 0.5, 0.5, 0.5], ["V", "2i", 0.3767, -0.0004, 0.2604], ["O", "2i", 0.1116, 0.7017, 0.064], ["O", "2i", 0.1501, 0.1537, 0.1803], ["O", "2i", 0.2127, 0.4791, 0.6215], ["O", "2i", 0.3019, 0.7187, 0.3376], ["O", "2i", 0.3606, 0.039, 0.8594], ["O", "2i", 0.4218, 0.1794, 0.388]], "relaxed_in": "r²SCAN", "starting_structure": "a guess, made by putting other elements into another crystal's structure, and relaxing or resizing it with learned potentials"}, "ground_state": {"method": "r²SCAN", "program": "dft", "energy_above_hull_meV_per_atom": 0, "magnetic_order": "none"}, "notes_on_the_results": {"notes": ["Where the asymmetry is near 1, Vzz's sign and axis say little."]}, "run_times": {"this_property": ["r²SCAN single point with electric field gradients (18 atoms, 147 k-points, 800 eV cutoff): 50 s on 16 vCPUs (Intel Xeon)."]}}